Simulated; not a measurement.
{"formula": "Nd4InSbS9", "space_group": "P4_32_12", "property": "relaxed structure and ground state", "method": {"name": "PBE", "program": "VASP 6.6.1", "in_general": "The crystal is relaxed with density functional theory in VASP, a plane-wave PAW code, using PBE, a GGA functional, with spin. DFT starts from a learned potential's guess (PET-MAD or PET-OMat) where that lies near the starting structure, and from the starting structure too where the guess goes far. A few collinear magnetic orders are tried wherever a moment survives, and the relaxation keeps the starting symmetry unless such an order lowers it. All this is at 0 K, for perfectly ordered crystals, without zero-point energy, spin–orbit coupling, a Hubbard U or long-range dispersion forces. VASP gives the energies, forces and stresses, and our own optimiser moves the atoms and the cell, with the stress corrected for the finite cutoff.", "caveats": ["Holding 4f in the core can leave false steps in formation energy against La and Lu, which keep it in the valence. We haven't measured them in PBE. A frozen 4f shell overstates the lanthanides' contraction. In our r²SCAN tests against measured cells, insulators' volumes were typically 2% too large with Pr or Nd and 1 to 2% too small with Dy to Tm, against 0.5% too large with Y, La or Lu.", "Our PAW files hold the 4f electrons of Nd in the core, as those of a trivalent ion, so its 4f moments and levels are left out unless a method treats that shell by name."]}, "notes": ["Nd is calculated as trivalent, with its 4f electrons held in the core, so their moment and levels are left out.", "Holding 4f in the core can leave false steps in formation energy against La and Lu, which keep it in the valence. We haven't measured them in PBE. A frozen 4f shell overstates the lanthanides' contraction. In our r²SCAN tests against measured cells, insulators' volumes were typically 2% too large with Pr or Nd and 1 to 2% too small with Dy to Tm, against 0.5% too large with Y, La or Lu."], "values": {"volume_Å3_per_atom": 24.56, "density_g_per_cm3": 4.97, "formation_energy_eV_per_atom": -1.529, "band_gap_eV": 2.2, "least_direct_gap_eV": 2.2, "magnetic_order_without_4f_moments": "none"}, "structure": {"cell": {"a": 10.243, "c": 28.095}, "sites": [["Nd", "8b", -0.0018, 0.235, 0.3007], ["Nd", "8b", 0.0096, 0.347, 0.4479], ["Nd", "8b", 0.057, 0.7249, 0.594], ["Nd", "8b", 0.0591, 0.2732, 0.5897], ["In", "8b", 0.0115, 0.7945, 0.4541], ["Sb", "8b", 0.012, 0.1371, 0.8065], ["S", "4a", 0.1972, 0.1972, 0], ["S", "4a", 0.8209, 0.8209, 0], ["S", "8b", -0.0039, 0.4963, 0.7826], ["S", "8b", 0.0062, 0.6002, 0.4015], ["S", "8b", 0.003, 0.9852, 0.398], ["S", "8b", 0.0147, 0.1712, 0.7115], ["S", "8b", 0.0236, 0.8097, 0.7], ["S", "8b", 0.1754, 0.7013, 0.874], ["S", "8b", 0.1871, 0.2982, 0.3723], ["S", "8b", 0.2003, 0.7988, 0.9916]], "relaxed_in": "PBE", "starting_structure": "a measured one from the Crystallography Open Database", "before_relaxation": {"space_group": "P4_32_12", "cell": {"a": 10.072, "c": 27.829}, "sites": [["Nd", "8b", 0.0016, 0.233, 0.3007], ["Nd", "8b", 0.0103, 0.3494, 0.4472], ["Nd", "8b", 0.0562, 0.7277, 0.5924], ["Nd", "8b", 0.0597, 0.2756, 0.5883], ["In", "8b", 0.013, 0.7957, 0.4531], ["Sb", "8b", 0.0092, 0.1414, 0.8054], ["S", "4a", 0.193, 0.193, 0], ["S", "4a", 0.8165, 0.8165, 0], ["S", "8b", 0.001, 0.4967, 0.7814], ["S", "8b", 0.0036, 0.6021, 0.401], ["S", "8b", 0.0047, 0.9904, 0.3989], ["S", "8b", 0.0099, 0.1771, 0.7112], ["S", "8b", 0.02, 0.812, 0.7003], ["S", "8b", 0.1766, 0.7015, 0.8736], ["S", "8b", 0.1899, 0.2981, 0.372], ["S", "8b", 0.1975, 0.7934, 0.9943]]}}, "measured": ["The calculation began from the structure of COD 4117408 (Zhao et al., Journal of the American Chemical Society, 2012, doi:10.1021/ja2109008)."], "notes_on_the_results": {"notes": ["Relaxed Nd₄InSbS₉: space group P4_32_12, 120 atoms in the primitive cell, 24.56 Å³ per atom, 4.97 g/cm³", "Neighbours: Nd1 has 8 S (6 at 2.80 to 2.90 and 2 at 3.47 to 3.56 Å) [1 more S at 3.74 Å]. Nd2 has 8 S (6 at 2.83 to 2.90 and 2 at 3.71 to 3.74 Å) [1 more S at 3.96 Å]. Nd3 has 8 S (7 at 2.82 to 3.12 and 1 at 3.79 Å). Nd4 has 7 S (6 at 2.81 to 2.96 and 1 at 3.61 Å) [1 more S at 3.90 Å]. In has 4 S at 2.47 to 2.51 Å [InS₄ tetrahedron, angles 104 to 114°]. Sb has 4 S at 2.47 to 2.86 Å [SbS₄, all to one side, with angles of 79 to 161°]. S1 has 2 In at 2.50 Å (109° apart) and 4 Nd (2 at 3.47 and 2 at 3.79 Å). S2 has 4 Nd (2 at 2.85 and 2 at 2.96 Å). S3 and S9 have 4 Nd at 2.80 to 2.96 Å. S4 has 1 In at 2.48 Å and 3 Nd (1 at 2.88 and 2 at 2.90 Å). S5 has 1 In at 2.51 Å, 1 Sb at 2.86 Å and 2 Nd at 2.89 and 2.95 Å. S6 has 2 Sb at 2.49 and 2.69 Å and 3 Nd (1 at 2.89, 1 at 3.61 and 1 at 3.71 Å). S7 has 1 Sb at 2.47 Å and 3 Nd (1 at 2.88, 1 at 2.90 and 1 at 3.12 Å). S8 has 4 Nd (1 at 2.80, 2 at 2.82 and 1 at 2.85 Å). S10 has 1 In at 2.47 Å and 3 Nd (1 at 2.89, 1 at 2.92 and 1 at 3.56 Å). The shortest Nd–Sb distance is 3.82 Å and Sb–Sb 3.84 Å.", "Formation energy: −1.529 eV per atom, from double hcp Nd (space group P6_3/mmc), tetragonal In (space group I4/mmm), rhombohedral Sb (space group R-3m) and orthorhombic S₈ (space group Fddd).", "Magnetism: no moments survive from a start with parallel spins. Nd's 4f moment is left out, since its 4f electrons are held in the core.", "Band gap (PBE): 2.20 eV, direct, at Γ."]}, "run_times": {"this_calculation": ["The learned potential PET-OMat, first guess at the structure, which DFT may not use (120 atoms): 18 s on 4 vCPUs (Intel Xeon).", "VASP, PBE single point, 2 runs (120 atoms): 75 min (4 k-points, spin-polarised, light settings) and 85 min (8 k-points) on 32 vCPUs (AMD EPYC).", "The learned potential PET-OMat, finite-difference Hessian to precondition DFT's relaxation (120 atoms): 39 s on 4 vCPUs (AMD EPYC).", "VASP, PBE relaxation (120 atoms, 4 k-points, 3 steps): 2.4 h on 32 vCPUs (AMD EPYC).", "VASP, PBE single point with band energies (120 atoms, 8 k-points, bands at 21 k-points): 6.7 h on 32 vCPUs (AMD EPYC).", "Together these used 376 vCPU-hours."]}}